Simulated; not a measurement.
{"material": "amorphous SiO₂/largely crystalline HfO₂ with an oxide layer of Tm, at 10.9×10¹⁴ cations/cm²", "family": "thinner and thicker dipole layers between amorphous silica and largely crystalline hafnia", "design": {"dopant": "Tm", "codopant": null, "share": 50, "cations": 12}, "added_cations_1e14_per_cm2": {"Tm": 10.88}, "method": "Learned potentials made this structure. NEP89 quenched the two films, and PET-MAD relaxed them, and then, with every mass set to 25 u, melted the middle of the stack at 5000 K, held it at 3200 K for 4.5 ps, cooled it to 1400 K in 9 ps and then to 100 K, and relaxed it. r²SCAN in our DFT code at 500 eV (PAW, Γ point, dipole correction) then relaxed it for up to 12 steps, towards 0.12 eV/Å. Atoms tagged 0 stayed where the potentials put them, and those tagged 2 moved as one body. The undoped stacks' and crystalline oxides' values were calculated beforehand in our DFT code, with the same PAW files. A threshold shift is the vacuum step of a blank, which is the same stack with a layer of HfO₂, less this stack's. The learned potential is poor for open 4f shells, so it melted Lu in place of Tm, and only the DFT relaxation tells the two apart. There Tm is trivalent, with its 4f electrons held in the core, so their levels are left out of the gap. The blank's layer has as many cations as this one. What HSE06 adds to the blank is taken from a blank with eight. No cell was tested for whether bonds still join the silica to the hafnia.", "check_against_measurements": "At this dose the method failed its check. With La, Al and Y, mean shifts from the blank were 0.37 V off, where predicting no shift gives 0.29, though the three came out in the measured order. From the stack with no layer, which wasn't the check's zero, they were 0.20 V off. The measured values were interpolated or scaled from other doses, and the other elements and quantities are unchecked at this one. No measured shift was compared for Tm.", "limits": "There is no silicon channel, gate metal or fixed charge, and the layer was put at the interface by hand. The potentials have no explicit long-range electrostatics. PET-MAD's energies favour large dipoles more than r²SCAN's do, so it probably exaggerates differences between layers. The slab's free faces can set its gap. The melt's height is fixed by an assumed volume for each oxide, which the added thickness mostly repeats.", "note": "This is one small glass. Its step scatters from glass to glass by 0.6 to 1.2 V, depending on the layer, so only the mean of many is a prediction. A state's shares are as our DFT code divides it among the atoms, and another division would give other shares.", "caution": "Some of these results are doubtful; see the notes after them.", "zero_of_the_shifts": "The blank only adds HfO₂ to HfO₂, which should shift nothing, yet its vacuum step lies 0.41 ± 0.05 V from that of the stack with no layer, for an unknown cause. So the zero of these shifts is unsure by about that much, and those from the blank were mostly more negative than the measured ones. This layer's mean shift is negative from the blank and positive from the stack with no layer, so the calculation doesn't show which way it moves a threshold.", "threshold_shift_of_all_cells_V": {"mean": -0.392, "standard_error": 0.08, "cells": 128, "mean_from_the_stack_with_no_layer": 0.018}, "r2SCAN": {"vacuum_step_hafnia_less_silica_eV": -1.369, "slab_gap_eV": 4.288, "highest_filled_state_shares": {"O": 0.95, "Si": 0.0, "Hf": 0.03, "Tm": 0.02}, "lowest_empty_state_shares": {"O": 0.59, "Si": 0.01, "Hf": 0.18, "Tm": 0.22}, "threshold_shift_V": -0.317, "largest_force_left_eV_per_angstrom": 0.096, "dopants": {"Tm": {"effective_coordination_number": 5.02, "oxygen_bond_angstrom": 2.192, "share_of_its_oxygens_on_Si": 0.54, "share_of_its_oxygens_on_Hf": 0.37}}, "Si_O_Si_bridges": 39, "oxygens_on_one_Si": 18, "O_O_bonds": 0}, "structure_from_the_learned_potentials": {"cell_angstrom": [10.5, 10.5, 31.0], "elements": "O O O O O Si O Si O O O O Si O Si O Si O Si O O O O Si O Si Si Si O Si O O O Si O Si Si O Si Si O O Si O O Si O Si O O O O O O O Si Si O O O O Si O O O O O O Si O O Si O Hf O O O O Hf Hf O O Hf O O Hf O O Hf O Hf O O O O O Hf O Hf O O O O O O O Hf O O O Hf Hf Hf O O Hf O Hf Hf O O O Hf Hf Hf O O O O O O Hf Hf Hf O O Hf O O O O O O Hf Tm Tm O O Tm O Tm Tm O O O O O Tm Tm Tm O O O O Tm O Tm O O O Tm O O Tm", "tags": "000101110101011001100000000101101110000000101101110011000101111110111101122221211211221121212222121122221221211221121212221111222112111211111212111111111111111111111111111111", "positions_angstrom": [[1.98, 3.914, 8.192], [7.871, 2.614, 8.31], [5.545, 5.747, 6.814], [5.494, 8.262, 10.724], [4.013, 0.08, 6.234], [2.964, 2.511, 13.209], [4.13, 6.389, 9.585], [1.866, 4.45, 11.556], [9.98, 6.447, 5.432], [4.387, 1.878, 12.779], [4.756, 4.007, 8.582], [6.59, 0.914, 11.838], [0.583, 4.335, 8.922], [7.348, 9.764, 9.857], [4.009, 7.645, 10.603], [0.914, 9.46, 9.172], [7.845, 2.907, 6.695], [1.81, 2.921, 12.111], [2.244, 10.223, 9.714], [8.814, 4.104, 6.174], [8.344, 1.584, 5.86], [6.611, 7.559, 8.491], [1.002, 4.284, 5.778], [5.262, 9.753, 6.85], [1.362, 9.98, 6.658], [8.335, 0.04, 6.382], [10.143, 5.045, 6.273], [7.836, 0.171, 11.111], [5.351, 8.254, 6.226], [7.442, 4.763, 11.679], [0.673, 1.824, 16.862], [2.798, 0.661, 8.486], [8.772, 8.066, 14.213], [7.985, 4.501, 14.74], [2.269, 1.669, 14.427], [9.176, 7.733, 6.071], [5.084, 4.227, 7.012], [10.095, 8.07, 7.367], [2.203, 3.553, 6.604], [0.196, 9.522, 7.723], [6.27, 3.27, 6.444], [4.989, 9.603, 8.437], [5.474, 0.682, 12.996], [9.394, 0.018, 7.637], [8.839, 1.225, 10.434], [4.624, 4.878, 9.987], [2.123, 1.965, 6.299], [1.431, 6.18, 16.675], [8.604, 9.85, 12.256], [5.964, 4.916, 10.926], [6.756, 10.362, 6.721], [8.835, 9.25, 5.453], [2.787, 6.017, 15.769], [4.888, 8.203, 16.868], [10.26, 2.956, 9.094], [2.582, 0.539, 6.886], [6.294, 7.138, 6.944], [3.077, 8.849, 10.087], [7.734, 7.048, 6.263], [3.357, 7.359, 12.043], [8.218, 3.678, 10.737], [9.502, 9.322, 13.493], [8.384, 6.054, 11.759], [1.424, 5.514, 12.705], [2.092, 0.389, 11.142], [10.331, 5.324, 7.875], [4.623, 9.825, 12.842], [3.428, 4.476, 11.035], [8.774, 2.628, 9.654], [7.276, 4.224, 13.258], [3.7, 4.014, 6.196], [6.138, 8.836, 9.369], [4.596, 3.993, 16.351], [1.756, 7.352, 24.04], [5.254, 0.669, 25.568], [0.006, 0.982, 23.741], [5.253, 3.476, 25.506], [2.744, 9.249, 14.666], [8.757, 2.102, 24.035], [5.191, 0.824, 20.245], [8.75, 2.679, 21.708], [1.754, 0.669, 25.563], [3.446, 3.352, 21.495], [7.372, 5.169, 20.539], [5.257, 8.729, 25.514], [5.257, 7.353, 24.044], [3.549, 7.382, 20.035], [1.851, 10.039, 21.513], [3.507, 10.018, 25.139], [2.251, 4.65, 20.636], [0.008, 10.02, 25.137], [5.034, 4.641, 21.303], [3.505, 0.984, 23.748], [8.756, 5.917, 25.565], [5.251, 5.916, 25.567], [7.01, 8.761, 23.562], [1.683, 1.224, 18.591], [0.006, 6.236, 23.746], [8.684, 10.431, 18.805], [5.334, 7.538, 21.921], [1.754, 5.916, 25.561], [3.505, 6.236, 23.745], [1.752, 3.476, 25.5], [7.005, 6.237, 23.752], [0.311, 2.773, 19.342], [3.499, 3.506, 23.55], [0.003, 4.765, 25.13], [5.261, 10.04, 21.762], [0.005, 8.756, 23.559], [3.175, 2.149, 17.512], [0.095, 3.394, 21.231], [3.502, 4.766, 25.132], [5.254, 2.102, 24.039], [6.294, 2.546, 19.596], [6.782, 10.287, 19.627], [7.007, 10.019, 25.144], [5.265, 2.172, 21.933], [1.754, 2.101, 24.032], [7.087, 8.962, 21.419], [1.759, 8.727, 25.509], [8.754, 3.478, 25.504], [0.001, 3.507, 23.547], [1.577, 6.443, 20.183], [5.504, 6.301, 20.281], [0.071, 9.201, 21.341], [8.764, 10.082, 21.119], [7.004, 3.51, 23.553], [7.006, 0.987, 23.754], [8.757, 8.728, 25.517], [10.297, 5.309, 20.727], [3.782, 10.007, 19.604], [7.004, 4.767, 25.136], [6.871, 3.432, 21.343], [3.491, 8.926, 21.459], [8.7, 7.605, 21.89], [8.76, 0.67, 25.565], [8.812, 6.498, 19.94], [1.686, 2.382, 21.95], [0.124, 0.001, 19.427], [5.04, 5.519, 18.525], [8.335, 3.072, 15.507], [3.514, 8.76, 23.558], [1.747, 7.508, 21.886], [8.757, 7.355, 24.045], [8.824, 7.179, 16.264], [1.303, 0.086, 15.529], [3.549, 2.156, 19.9], [0.404, 7.225, 16.04], [4.838, 8.965, 14.859], [0.946, 4.618, 16.824], [5.2, 6.028, 16.362], [2.485, 9.336, 12.51], [9.751, 0.026, 14.595], [2.009, 10.069, 17.44], [7.2, 5.532, 15.762], [7.043, 7.634, 19.822], [8.458, 1.547, 17.718], [9.758, 3.386, 17.469], [4.738, 3.4, 18.31], [8.068, 0.902, 15.674], [0.388, 8.672, 12.919], [9.382, 5.324, 14.6], [1.933, 6.73, 18.149], [6.216, 0.47, 14.493], [3.367, 5.993, 13.7], [8.513, 9.325, 17.159], [2.569, 3.389, 15.939], [3.34, 3.915, 13.929], [9.01, 5.85, 18.073], [5.054, 6.962, 14.414], [3.291, 8.539, 18.101], [0.871, 4.934, 10.37], [10.477, 7.791, 19.871], [9.966, 6.521, 13.003]]}, "structure_after_r2SCAN": {"cell_angstrom": [10.5, 10.5, 31.0], "elements": "O O O O O Si O Si O O O O Si O Si O Si O Si O O O O Si O Si Si Si O Si O O O Si O Si Si O Si Si O O Si O O Si O Si O O O O O O O Si Si O O O O Si O O O O O O Si O O Si O Hf O O O O Hf Hf O O Hf O O Hf O O Hf O Hf O O O O O Hf O Hf O O O O O O O Hf O O O Hf Hf Hf O O Hf O Hf Hf O O O Hf Hf Hf O O O O O O Hf Hf Hf O O Hf O O O O O O Hf Tm Tm O O Tm O Tm Tm O O O O O Tm Tm Tm O O O O Tm O Tm O O O Tm O O Tm", "tags": "000101110101011001100000000101101110000000101101110011000101111110111101122221211211221121212222121122221221211221121212221111222112111211111212111111111111111111111111111111", "positions_angstrom": [[1.98, 3.914, 8.192], [7.871, 2.614, 8.31], [5.545, 5.747, 6.814], [5.493, 8.241, 10.703], [4.013, 0.08, 6.234], [2.914, 2.341, 12.995], [4.128, 6.395, 9.506], [1.855, 4.416, 11.506], [9.98, 6.447, 5.432], [4.349, 1.722, 12.579], [4.756, 4.007, 8.582], [6.608, 0.821, 11.797], [0.583, 4.335, 8.922], [7.36, 9.762, 9.775], [4.006, 7.638, 10.541], [0.914, 9.46, 9.172], [7.845, 2.907, 6.695], [1.793, 2.846, 11.895], [2.245, 10.22, 9.71], [8.814, 4.104, 6.174], [8.344, 1.584, 5.86], [6.611, 7.559, 8.491], [1.002, 4.284, 5.778], [5.262, 9.753, 6.85], [1.362, 9.98, 6.658], [8.335, 0.04, 6.382], [10.143, 5.045, 6.273], [7.86, 0.124, 11.045], [5.351, 8.254, 6.226], [7.431, 4.756, 11.64], [0.488, 1.682, 16.68], [2.798, 0.661, 8.486], [8.706, 7.993, 14.145], [7.875, 4.418, 14.661], [2.179, 1.504, 14.192], [9.176, 7.733, 6.071], [5.084, 4.227, 7.012], [10.095, 8.07, 7.367], [2.203, 3.553, 6.604], [0.196, 9.522, 7.723], [6.27, 3.27, 6.444], [4.989, 9.603, 8.437], [5.448, 0.565, 12.9], [9.394, 0.018, 7.637], [8.863, 1.206, 10.421], [4.626, 4.904, 9.958], [2.123, 1.965, 6.299], [1.356, 5.991, 16.443], [8.623, 9.719, 12.124], [5.966, 4.962, 10.884], [6.756, 10.362, 6.721], [8.835, 9.25, 5.453], [2.741, 5.809, 15.574], [4.77, 8.043, 16.806], [10.26, 2.956, 9.094], [2.582, 0.539, 6.886], [6.294, 7.138, 6.944], [3.083, 8.846, 10.043], [7.734, 7.048, 6.263], [3.321, 7.289, 11.952], [8.193, 3.646, 10.726], [9.443, 9.24, 13.422], [8.411, 6.008, 11.754], [1.433, 5.402, 12.724], [2.094, 0.346, 11.157], [10.331, 5.324, 7.875], [4.617, 9.696, 12.778], [3.442, 4.548, 11.055], [8.776, 2.612, 9.649], [7.159, 4.193, 13.188], [3.7, 4.014, 6.196], [6.134, 8.831, 9.356], [4.531, 3.807, 16.227], [1.542, 7.139, 23.868], [5.04, 0.456, 25.396], [-0.208, 0.77, 23.57], [5.039, 3.263, 25.334], [2.745, 9.164, 14.65], [8.543, 1.889, 23.864], [5.004, 0.595, 20.101], [8.537, 2.466, 21.539], [1.54, 0.456, 25.391], [3.228, 3.131, 21.313], [7.188, 4.949, 20.362], [5.043, 8.516, 25.342], [5.043, 7.14, 23.873], [3.349, 7.162, 19.869], [1.686, 9.827, 21.372], [3.293, 9.805, 24.968], [2.093, 4.433, 20.383], [-0.206, 9.807, 24.966], [4.834, 4.407, 21.089], [3.291, 0.771, 23.576], [8.542, 5.704, 25.394], [5.037, 5.703, 25.396], [6.796, 8.548, 23.391], [1.469, 1.12, 18.418], [-0.208, 6.023, 23.574], [8.524, 10.295, 18.691], [5.122, 7.323, 21.758], [1.54, 5.703, 25.389], [3.291, 6.023, 23.574], [1.538, 3.264, 25.329], [6.791, 6.024, 23.581], [0.102, 2.644, 19.175], [3.285, 3.293, 23.379], [-0.211, 4.552, 24.958], [5.086, 9.833, 21.629], [-0.209, 8.544, 23.388], [2.988, 2.005, 17.338], [-0.129, 3.199, 21.076], [3.288, 4.553, 24.96], [5.04, 1.889, 23.867], [6.098, 2.321, 19.44], [6.625, 10.088, 19.502], [6.793, 9.806, 24.972], [5.05, 1.962, 21.767], [1.54, 1.888, 23.86], [6.908, 8.758, 21.254], [1.545, 8.514, 25.337], [8.54, 3.265, 25.332], [-0.213, 3.294, 23.375], [1.4, 6.232, 19.988], [5.324, 6.102, 20.128], [-0.086, 8.993, 21.179], [8.593, 9.871, 21.012], [6.79, 3.297, 23.381], [6.792, 0.774, 23.582], [8.543, 8.516, 25.346], [10.126, 5.128, 20.634], [3.659, 9.744, 19.464], [6.79, 4.554, 24.965], [6.658, 3.221, 21.168], [3.314, 8.702, 21.292], [8.495, 7.376, 21.726], [8.546, 0.457, 25.393], [8.64, 6.288, 19.812], [1.463, 2.196, 21.781], [-0.051, -0.133, 19.324], [4.835, 5.356, 18.381], [8.21, 2.983, 15.408], [3.3, 8.547, 23.386], [1.542, 7.291, 21.708], [8.543, 7.142, 23.874], [8.754, 7.03, 16.151], [1.205, -0.032, 15.4], [3.321, 1.895, 19.748], [0.339, 7.041, 15.786], [4.832, 8.88, 14.829], [0.849, 4.443, 16.596], [5.076, 5.876, 16.271], [2.479, 9.247, 12.491], [9.65, -0.033, 14.488], [1.809, 9.94, 17.345], [7.107, 5.443, 15.694], [6.868, 7.422, 19.657], [8.316, 1.429, 17.634], [9.606, 3.322, 17.304], [4.537, 3.233, 18.2], [7.986, 0.813, 15.592], [0.376, 8.621, 12.942], [9.281, 5.218, 14.54], [1.767, 6.534, 17.944], [6.14, 0.411, 14.421], [3.5, 5.798, 13.485], [8.402, 9.203, 17.033], [2.496, 3.244, 15.72], [3.341, 3.712, 13.751], [8.948, 5.615, 17.948], [5.041, 6.882, 14.333], [3.091, 8.365, 17.933], [0.874, 4.976, 10.348], [10.296, 7.597, 19.692], [10.0, 6.447, 13.018]]}, "notes_on_the_results": {"known_limit": "Where our DFT code holds a lanthanide's 4f shell in the core, it uses pslibrary's PAW files with an added f projector. That projector was set by agreement with VASP, so a repeat in VASP isn't wholly independent. "}, "run_times": ["melt and quench of 2 cells with the learned potential PET-MAD, 64 runs (174 atoms): 3,238 to 5,021 s each on 4 vCPUs (AMD EPYC).", "r²SCAN relaxation in our DFT code, 128 runs (174 atoms): 156 to 1,093 s each on 16 vCPUs (AMD EPYC, Intel Xeon).", "HSE06 single point in our DFT code, 4 runs (174 atoms): 609 to 1,750 s each on 16 vCPUs (AMD EPYC, Intel Xeon)."]}